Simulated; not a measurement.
{"series": "On fluorinated rutile SnO₂(110), with 9.3 F per nm², one Sn atom takes one Cl after another", "what_changes": "their number", "about": "These values are gathered from the members' own records, and the series may have further members that aren't given here. A pair of members is compared in the methods that have both. The methods disagree on it if two put it in opposite orders, each by more than any stated margin, and it's otherwise too close to tell if one is within that margin. Signs are counted likewise. A percentage is null where the mean size is within the margin. Agreement between methods doesn't show that they're right.", "quantities": [{"quantity": "the energy to take up the last ligand from its acid, in eV", "methods_and_checks": ["A model of a step in thermal atomic layer etching. Materials and reagents are varied systematically, so this pair needn't be a known or workable etch. Each value is the energy of its equation's right side less the left, so a large positive one is a very unfavourable step. What isn't in square brackets is a gas. Each gas is the one written molecule, though some would condense or form dimers, as those of Al and Ga do strongly. Plane-wave PAW DFT, with no zero-point terms. Learned potentials proposed the structures, r²SCAN+rVV10 converged them, and any other method is a single point on those. RPBE has no dispersion term, so can put a state that dispersion binds, as it does a large adsorbed molecule, far too high. This sort missed our check against the temperatures at which chlorosilanes and TiCl₄ begin to etch fluoride powders, which tests only an order. Over 17 cases, the energy of an atom's whole removal from one flat face in r²SCAN+rVV10 put 28 of 38 like pairs (74%) in the measured order, where the mark was 75% and chance gives 50%. Those cases rest on seven slabs, and no other ligand or sort of surface was tested. With two or more ligands on the atom, one search alone can miss a far lower form. "], "members": [{"member": "1", "note": "[surface] + HCl → [Sn with 1 Cl] + HF. Its own record lists a doubt.", "r²SCAN+rVV10": -0.22, "HSE06-D3(BJ)": -0.38, "rev-vdW-DF2": -0.25, "RPBE": -0.08, "ωB97M-V": -0.3}, {"member": "2", "note": "[Sn with 1 Cl] + HCl → [Sn with 2 Cl] + HF. With 2 Cl, 1 of the surface's own O has changed site. That state's energy includes this, on which the methods can differ much. With 2 Cl, the Sn atom has moved 2.6 Å from its site, and is already partly removed. By a learned potential, the surface with 2 Cl on its Sn atom and 2 F fewer is metastable by about 2.5 eV. Its own record lists a doubt.", "r²SCAN+rVV10": 2.4, "HSE06-D3(BJ)": 2.22, "rev-vdW-DF2": 1.84, "RPBE": 1.17, "ωB97M-V": 2.42}, {"member": "3", "note": "[Sn with 2 Cl] + HCl → [Sn with 3 Cl] + HF. With 2 Cl, 1 of the surface's own O has changed site. That state's energy includes this, on which the methods can differ much. With 2 Cl, the Sn atom has moved 2.6 Å from its site, and is already partly removed. With 3 Cl, 1 of the surface's own O has changed site. That state's energy includes this, on which the methods can differ much. With 3 Cl, the Sn atom has moved 2.7 Å from its site, and is already partly removed. By a learned potential, the surface with 2 Cl on its Sn atom and 2 F fewer is metastable by about 2.5 eV. Its own record lists a doubt.", "r²SCAN+rVV10": -0.1, "HSE06-D3(BJ)": -0.28, "rev-vdW-DF2": -0.17, "RPBE": -0.05, "ωB97M-V": -0.14}, {"member": "4", "note": "[Sn with 3 Cl] + HCl → [Sn with 4 Cl] + HF. With 3 Cl, 1 of the surface's own O has changed site. That state's energy includes this, on which the methods can differ much. With 3 Cl, the Sn atom has moved 2.7 Å from its site, and is already partly removed. With 4 Cl, the Sn atom has moved 3.1 Å from its site, and is already partly removed. By a learned potential, the surface with 4 Cl on its Sn atom and 4 F fewer is metastable by about 3.6 eV. Its own record lists a doubt.", "r²SCAN+rVV10": 0.89, "HSE06-D3(BJ)": 0.7, "rev-vdW-DF2": 0.69, "RPBE": 0.74, "ωB97M-V": 0.86}], "agreement": {"margin": 0.03, "all methods but RPBE": {"on_each_member's_sign": {"agree": 4, "disagree": 0}, "on_each_pair's_order": {"agree": 6, "disagree": 0}}, "all methods": {"on_each_member's_sign": {"agree": 4, "disagree": 0}, "on_each_pair's_order": {"agree": 5, "disagree": 0, "too_close_to_tell": 1}}, "HSE06-D3(BJ) against r²SCAN+rVV10": {"on_each_member's_sign": {"agree": 4, "disagree": 0}, "on_each_pair's_order": {"agree": 6, "disagree": 0}, "mean_difference": -0.177, "mean_absolute_difference_as_percent_of_the_mean_size": 19.7, "mean_absolute_difference_in_changes_between_members_as_percent_of_their_mean_size": 1.0}, "rev-vdW-DF2 against r²SCAN+rVV10": {"on_each_member's_sign": {"agree": 4, "disagree": 0}, "on_each_pair's_order": {"agree": 6, "disagree": 0}, "mean_difference": -0.215, "mean_absolute_difference_as_percent_of_the_mean_size": 23.8, "mean_absolute_difference_in_changes_between_members_as_percent_of_their_mean_size": 19.4}, "ωB97M-V against r²SCAN+rVV10": {"on_each_member's_sign": {"agree": 4, "disagree": 0}, "on_each_pair's_order": {"agree": 6, "disagree": 0}, "mean_difference": -0.0325, "mean_absolute_difference_as_percent_of_the_mean_size": 4.7, "mean_absolute_difference_in_changes_between_members_as_percent_of_their_mean_size": 3.5}, "RPBE against r²SCAN+rVV10": {"on_each_member's_sign": {"agree": 4, "disagree": 0}, "on_each_pair's_order": {"agree": 5, "disagree": 0, "too_close_to_tell": 1}, "mean_difference": -0.297, "mean_absolute_difference_as_percent_of_the_mean_size": 43.5, "mean_absolute_difference_in_changes_between_members_as_percent_of_their_mean_size": 48.7}}}, {"quantity": "the energy for the atom to leave with its ligands, in eV", "methods_and_checks": ["A model of a step in thermal atomic layer etching. Materials and reagents are varied systematically, so this pair needn't be a known or workable etch. Each value is the energy of its equation's right side less the left, so a large positive one is a very unfavourable step. What isn't in square brackets is a gas. Each gas is the one written molecule, though some would condense or form dimers, as those of Al and Ga do strongly. Plane-wave PAW DFT, with no zero-point terms. Learned potentials proposed the structures, r²SCAN+rVV10 converged them, and any other method is a single point on those. RPBE has no dispersion term, so can put a state that dispersion binds, as it does a large adsorbed molecule, far too high. This sort missed our check against the temperatures at which chlorosilanes and TiCl₄ begin to etch fluoride powders, which tests only an order. Over 17 cases, the energy of an atom's whole removal from one flat face in r²SCAN+rVV10 put 28 of 38 like pairs (74%) in the measured order, where the mark was 75% and chance gives 50%. Those cases rest on seven slabs, and no other ligand or sort of surface was tested. With two or more ligands on the atom, one search alone can miss a far lower form. "], "members": [{"member": "1", "note": "[Sn with 1 Cl] → [vacancy] + SnF₃Cl. Its own record lists a doubt.", "r²SCAN+rVV10": 5.76, "HSE06-D3(BJ)": 5.62, "rev-vdW-DF2": 4.53, "RPBE": 2.36, "ωB97M-V": 5.84}, {"member": "2", "note": "[Sn with 2 Cl] → [vacancy] + SnF₂Cl₂. With 2 Cl, 1 of the surface's own O has changed site. That state's energy includes this, on which the methods can differ much. With 2 Cl, the Sn atom has moved 2.6 Å from its site, and is already partly removed. By a learned potential, the surface with 2 Cl on its Sn atom and 2 F fewer is metastable by about 2.5 eV. Its own record lists a doubt.", "r²SCAN+rVV10": 2.99, "HSE06-D3(BJ)": 2.94, "rev-vdW-DF2": 2.31, "RPBE": 0.84, "ωB97M-V": 3.02}, {"member": "3", "note": "[Sn with 3 Cl] → [vacancy] + SnFCl₃. With 3 Cl, 1 of the surface's own O has changed site. That state's energy includes this, on which the methods can differ much. With 3 Cl, the Sn atom has moved 2.7 Å from its site, and is already partly removed. By a learned potential, the surface with 3 Cl on its Sn atom and 3 F fewer is metastable by about 2.3 eV. Its own record lists a doubt.", "r²SCAN+rVV10": 2.75, "HSE06-D3(BJ)": 2.78, "rev-vdW-DF2": 2.13, "RPBE": 0.57, "ωB97M-V": 2.78}, {"member": "4", "note": "[Sn with 4 Cl] → [vacancy] + SnCl₄. With 4 Cl, the Sn atom has moved 3.1 Å from its site, and is already partly removed. By a learned potential, the surface with 4 Cl on its Sn atom and 4 F fewer is metastable by about 3.6 eV. Its own record lists a doubt.", "r²SCAN+rVV10": 1.53, "HSE06-D3(BJ)": 1.64, "rev-vdW-DF2": 1.11, "RPBE": -0.46, "ωB97M-V": 1.56}], "agreement": {"margin": 0.03, "all methods but RPBE": {"on_each_member's_sign": {"agree": 4, "disagree": 0}, "on_each_pair's_order": {"agree": 6, "disagree": 0}}, "all methods": {"on_each_member's_sign": {"agree": 3, "disagree": 1}, "on_each_pair's_order": {"agree": 6, "disagree": 0}}, "HSE06-D3(BJ) against r²SCAN+rVV10": {"on_each_member's_sign": {"agree": 4, "disagree": 0}, "on_each_pair's_order": {"agree": 6, "disagree": 0}, "mean_difference": -0.0125, "mean_absolute_difference_as_percent_of_the_mean_size": 2.5, "mean_absolute_difference_in_changes_between_members_as_percent_of_their_mean_size": 6.4}, "rev-vdW-DF2 against r²SCAN+rVV10": {"on_each_member's_sign": {"agree": 4, "disagree": 0}, "on_each_pair's_order": {"agree": 6, "disagree": 0}, "mean_difference": -0.737, "mean_absolute_difference_as_percent_of_the_mean_size": 22.6, "mean_absolute_difference_in_changes_between_members_as_percent_of_their_mean_size": 19.3}, "ωB97M-V against r²SCAN+rVV10": {"on_each_member's_sign": {"agree": 4, "disagree": 0}, "on_each_pair's_order": {"agree": 6, "disagree": 0}, "mean_difference": 0.0425, "mean_absolute_difference_as_percent_of_the_mean_size": 1.3, "mean_absolute_difference_in_changes_between_members_as_percent_of_their_mean_size": 1.2}, "RPBE against r²SCAN+rVV10": {"on_each_member's_sign": {"agree": 3, "disagree": 1}, "on_each_pair's_order": {"agree": 6, "disagree": 0}, "mean_difference": -2.43, "mean_absolute_difference_as_percent_of_the_mean_size": 74.6, "mean_absolute_difference_in_changes_between_members_as_percent_of_their_mean_size": 32.9}}}, {"quantity": "the energy of the whole removal from this site, in eV", "methods_and_checks": ["A model of a step in thermal atomic layer etching. Materials and reagents are varied systematically, so this pair needn't be a known or workable etch. Each value is the energy of its equation's right side less the left, so a large positive one is a very unfavourable step. What isn't in square brackets is a gas. Each gas is the one written molecule, though some would condense or form dimers, as those of Al and Ga do strongly. Plane-wave PAW DFT, with no zero-point terms. Learned potentials proposed the structures, r²SCAN+rVV10 converged them, and any other method is a single point on those. RPBE has no dispersion term, so can put a state that dispersion binds, as it does a large adsorbed molecule, far too high. This sort missed our check against the temperatures at which chlorosilanes and TiCl₄ begin to etch fluoride powders, which tests only an order. Over 17 cases, the energy of an atom's whole removal from one flat face in r²SCAN+rVV10 put 28 of 38 like pairs (74%) in the measured order, where the mark was 75% and chance gives 50%. Those cases rest on seven slabs, and no other ligand or sort of surface was tested. With two or more ligands on the atom, one search alone can miss a far lower form. "], "members": [{"member": "1", "note": "[surface] + HCl → [vacancy] + SnF₃Cl + HF. Its own record lists a doubt.", "r²SCAN+rVV10": 5.54, "HSE06-D3(BJ)": 5.24, "rev-vdW-DF2": 4.28, "RPBE": 2.28, "ωB97M-V": 5.54}, {"member": "2", "note": "[surface] + 2 HCl → [vacancy] + SnF₂Cl₂ + 2 HF. Its own record lists a doubt.", "r²SCAN+rVV10": 5.16, "HSE06-D3(BJ)": 4.77, "rev-vdW-DF2": 3.9, "RPBE": 1.93, "ωB97M-V": 5.14}, {"member": "3", "note": "[surface] + 3 HCl → [vacancy] + SnFCl₃ + 3 HF. Its own record lists a doubt.", "r²SCAN+rVV10": 4.82, "HSE06-D3(BJ)": 4.33, "rev-vdW-DF2": 3.55, "RPBE": 1.6, "ωB97M-V": 4.76}, {"member": "4", "note": "[surface] + 4 HCl → [vacancy] + SnCl₄ + 4 HF. Its own record lists a doubt.", "r²SCAN+rVV10": 4.5, "HSE06-D3(BJ)": 3.9, "rev-vdW-DF2": 3.21, "RPBE": 1.31, "ωB97M-V": 4.41}], "agreement": {"margin": 0.03, "all methods but RPBE": {"on_each_member's_sign": {"agree": 4, "disagree": 0}, "on_each_pair's_order": {"agree": 6, "disagree": 0}}, "all methods": {"on_each_member's_sign": {"agree": 4, "disagree": 0}, "on_each_pair's_order": {"agree": 6, "disagree": 0}}, "HSE06-D3(BJ) against r²SCAN+rVV10": {"on_each_member's_sign": {"agree": 4, "disagree": 0}, "on_each_pair's_order": {"agree": 6, "disagree": 0}, "mean_difference": -0.445, "mean_absolute_difference_as_percent_of_the_mean_size": 8.9, "mean_absolute_difference_in_changes_between_members_as_percent_of_their_mean_size": 28.9}, "rev-vdW-DF2 against r²SCAN+rVV10": {"on_each_member's_sign": {"agree": 4, "disagree": 0}, "on_each_pair's_order": {"agree": 6, "disagree": 0}, "mean_difference": -1.27, "mean_absolute_difference_as_percent_of_the_mean_size": 25.4, "mean_absolute_difference_in_changes_between_members_as_percent_of_their_mean_size": 2.9}, "ωB97M-V against r²SCAN+rVV10": {"on_each_member's_sign": {"agree": 4, "disagree": 0}, "on_each_pair's_order": {"agree": 6, "disagree": 0}, "mean_difference": -0.0425, "mean_absolute_difference_as_percent_of_the_mean_size": 0.8, "mean_absolute_difference_in_changes_between_members_as_percent_of_their_mean_size": 9.0}, "RPBE against r²SCAN+rVV10": {"on_each_member's_sign": {"agree": 4, "disagree": 0}, "on_each_pair's_order": {"agree": 6, "disagree": 0}, "mean_difference": -3.23, "mean_absolute_difference_as_percent_of_the_mean_size": 64.4, "mean_absolute_difference_in_changes_between_members_as_percent_of_their_mean_size": 6.4}}}, {"quantity": "the energy to take up the last ligand from another reagent, in eV", "methods_and_checks": ["A model of a step in thermal atomic layer etching. Materials and reagents are varied systematically, so this pair needn't be a known or workable etch. Each value is the energy of its equation's right side less the left, so a large positive one is a very unfavourable step. What isn't in square brackets is a gas. Each gas is the one written molecule, though some would condense or form dimers, as those of Al and Ga do strongly. Plane-wave PAW DFT, with no zero-point terms. Learned potentials proposed the structures, r²SCAN+rVV10 converged them, and any other method is a single point on those. RPBE has no dispersion term, so can put a state that dispersion binds, as it does a large adsorbed molecule, far too high. This sort missed our check against the temperatures at which chlorosilanes and TiCl₄ begin to etch fluoride powders, which tests only an order. Over 17 cases, the energy of an atom's whole removal from one flat face in r²SCAN+rVV10 put 28 of 38 like pairs (74%) in the measured order, where the mark was 75% and chance gives 50%. Those cases rest on seven slabs, and no other ligand or sort of surface was tested. With two or more ligands on the atom, one search alone can miss a far lower form. "], "members": [{"member": "1", "note": "[surface] + SiCl₄ → [Sn with 1 Cl] + SiFCl₃. Its own record lists a doubt.", "r²SCAN+rVV10": -0.77, "HSE06-D3(BJ)": -0.81, "rev-vdW-DF2": -0.73, "RPBE": -0.54, "ωB97M-V": -0.82}, {"member": "2", "note": "[Sn with 1 Cl] + SiCl₄ → [Sn with 2 Cl] + SiFCl₃. With 2 Cl, 1 of the surface's own O has changed site. That state's energy includes this, on which the methods can differ much. With 2 Cl, the Sn atom has moved 2.6 Å from its site, and is already partly removed. By a learned potential, the surface with 2 Cl on its Sn atom and 2 F fewer is metastable by about 2.5 eV. Its own record lists a doubt.", "r²SCAN+rVV10": 1.85, "HSE06-D3(BJ)": 1.78, "rev-vdW-DF2": 1.36, "RPBE": 0.7, "ωB97M-V": 1.9}, {"member": "3", "note": "[Sn with 2 Cl] + SiCl₄ → [Sn with 3 Cl] + SiFCl₃. With 2 Cl, 1 of the surface's own O has changed site. That state's energy includes this, on which the methods can differ much. With 2 Cl, the Sn atom has moved 2.6 Å from its site, and is already partly removed. With 3 Cl, 1 of the surface's own O has changed site. That state's energy includes this, on which the methods can differ much. With 3 Cl, the Sn atom has moved 2.7 Å from its site, and is already partly removed. By a learned potential, the surface with 2 Cl on its Sn atom and 2 F fewer is metastable by about 2.5 eV. Its own record lists a doubt.", "r²SCAN+rVV10": -0.65, "HSE06-D3(BJ)": -0.71, "rev-vdW-DF2": -0.65, "RPBE": -0.51, "ωB97M-V": -0.66}, {"member": "4", "note": "[Sn with 3 Cl] + SiCl₄ → [Sn with 4 Cl] + SiFCl₃. With 3 Cl, 1 of the surface's own O has changed site. That state's energy includes this, on which the methods can differ much. With 3 Cl, the Sn atom has moved 2.7 Å from its site, and is already partly removed. With 4 Cl, the Sn atom has moved 3.1 Å from its site, and is already partly removed. By a learned potential, the surface with 4 Cl on its Sn atom and 4 F fewer is metastable by about 3.6 eV. Its own record lists a doubt.", "r²SCAN+rVV10": 0.35, "HSE06-D3(BJ)": 0.27, "rev-vdW-DF2": 0.21, "RPBE": 0.28, "ωB97M-V": 0.34}], "agreement": {"margin": 0.03, "all methods but RPBE": {"on_each_member's_sign": {"agree": 4, "disagree": 0}, "on_each_pair's_order": {"agree": 6, "disagree": 0}}, "all methods": {"on_each_member's_sign": {"agree": 4, "disagree": 0}, "on_each_pair's_order": {"agree": 5, "disagree": 0, "too_close_to_tell": 1}}, "HSE06-D3(BJ) against r²SCAN+rVV10": {"on_each_member's_sign": {"agree": 4, "disagree": 0}, "on_each_pair's_order": {"agree": 6, "disagree": 0}, "mean_difference": -0.0625, "mean_absolute_difference_as_percent_of_the_mean_size": 6.9, "mean_absolute_difference_in_changes_between_members_as_percent_of_their_mean_size": 1.5}, "rev-vdW-DF2 against r²SCAN+rVV10": {"on_each_member's_sign": {"agree": 4, "disagree": 0}, "on_each_pair's_order": {"agree": 6, "disagree": 0}, "mean_difference": -0.147, "mean_absolute_difference_as_percent_of_the_mean_size": 18.5, "mean_absolute_difference_in_changes_between_members_as_percent_of_their_mean_size": 19.5}, "ωB97M-V against r²SCAN+rVV10": {"on_each_member's_sign": {"agree": 4, "disagree": 0}, "on_each_pair's_order": {"agree": 6, "disagree": 0}, "mean_difference": -0.005, "mean_absolute_difference_as_percent_of_the_mean_size": 3.3, "mean_absolute_difference_in_changes_between_members_as_percent_of_their_mean_size": 3.4}, "RPBE against r²SCAN+rVV10": {"on_each_member's_sign": {"agree": 4, "disagree": 0}, "on_each_pair's_order": {"agree": 5, "disagree": 0, "too_close_to_tell": 1}, "mean_difference": -0.213, "mean_absolute_difference_as_percent_of_the_mean_size": 43.9, "mean_absolute_difference_in_changes_between_members_as_percent_of_their_mean_size": 49.1}}}, {"quantity": "the energy of the whole removal from this site by that reagent, in eV", "methods_and_checks": ["A model of a step in thermal atomic layer etching. Materials and reagents are varied systematically, so this pair needn't be a known or workable etch. Each value is the energy of its equation's right side less the left, so a large positive one is a very unfavourable step. What isn't in square brackets is a gas. Each gas is the one written molecule, though some would condense or form dimers, as those of Al and Ga do strongly. Plane-wave PAW DFT, with no zero-point terms. Learned potentials proposed the structures, r²SCAN+rVV10 converged them, and any other method is a single point on those. RPBE has no dispersion term, so can put a state that dispersion binds, as it does a large adsorbed molecule, far too high. This sort missed our check against the temperatures at which chlorosilanes and TiCl₄ begin to etch fluoride powders, which tests only an order. Over 17 cases, the energy of an atom's whole removal from one flat face in r²SCAN+rVV10 put 28 of 38 like pairs (74%) in the measured order, where the mark was 75% and chance gives 50%. Those cases rest on seven slabs, and no other ligand or sort of surface was tested. With two or more ligands on the atom, one search alone can miss a far lower form. "], "members": [{"member": "1", "note": "[surface] + SiCl₄ → [vacancy] + SnF₃Cl + SiFCl₃. Its own record lists a doubt.", "r²SCAN+rVV10": 5.0, "HSE06-D3(BJ)": 4.8, "rev-vdW-DF2": 3.8, "RPBE": 1.82, "ωB97M-V": 5.02}, {"member": "2", "note": "[surface] + 2 SiCl₄ → [vacancy] + SnF₂Cl₂ + 2 SiFCl₃. Its own record lists a doubt.", "r²SCAN+rVV10": 4.08, "HSE06-D3(BJ)": 3.91, "rev-vdW-DF2": 2.94, "RPBE": 1.0, "ωB97M-V": 4.1}, {"member": "3", "note": "[surface] + 3 SiCl₄ → [vacancy] + SnFCl₃ + 3 SiFCl₃. Its own record lists a doubt.", "r²SCAN+rVV10": 3.19, "HSE06-D3(BJ)": 3.03, "rev-vdW-DF2": 2.11, "RPBE": 0.22, "ωB97M-V": 3.2}, {"member": "4", "note": "[surface] + 4 SiCl₄ → [vacancy] + SnCl₄ + 4 SiFCl₃. Its own record lists a doubt.", "r²SCAN+rVV10": 2.32, "HSE06-D3(BJ)": 2.16, "rev-vdW-DF2": 1.3, "RPBE": -0.54, "ωB97M-V": 2.32}], "agreement": {"margin": 0.03, "all methods but RPBE": {"on_each_member's_sign": {"agree": 4, "disagree": 0}, "on_each_pair's_order": {"agree": 6, "disagree": 0}}, "all methods": {"on_each_member's_sign": {"agree": 3, "disagree": 1}, "on_each_pair's_order": {"agree": 6, "disagree": 0}}, "HSE06-D3(BJ) against r²SCAN+rVV10": {"on_each_member's_sign": {"agree": 4, "disagree": 0}, "on_each_pair's_order": {"agree": 6, "disagree": 0}, "mean_difference": -0.172, "mean_absolute_difference_as_percent_of_the_mean_size": 4.7, "mean_absolute_difference_in_changes_between_members_as_percent_of_their_mean_size": 1.5}, "rev-vdW-DF2 against r²SCAN+rVV10": {"on_each_member's_sign": {"agree": 4, "disagree": 0}, "on_each_pair's_order": {"agree": 6, "disagree": 0}, "mean_difference": -1.11, "mean_absolute_difference_as_percent_of_the_mean_size": 30.4, "mean_absolute_difference_in_changes_between_members_as_percent_of_their_mean_size": 6.7}, "ωB97M-V against r²SCAN+rVV10": {"on_each_member's_sign": {"agree": 4, "disagree": 0}, "on_each_pair's_order": {"agree": 6, "disagree": 0}, "mean_difference": 0.0125, "mean_absolute_difference_as_percent_of_the_mean_size": 0.3, "mean_absolute_difference_in_changes_between_members_as_percent_of_their_mean_size": 0.8}, "RPBE against r²SCAN+rVV10": {"on_each_member's_sign": {"agree": 3, "disagree": 1}, "on_each_pair's_order": {"agree": 6, "disagree": 0}, "mean_difference": -3.02, "mean_absolute_difference_as_percent_of_the_mean_size": 82.9, "mean_absolute_difference_in_changes_between_members_as_percent_of_their_mean_size": 12.0}}}]}